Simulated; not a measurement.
{"formula": "BaAuO2", "space_group": "P6_3/mmc", "property": "band gap", "method": {"name": "HSE06, without phonons or spin–orbit coupling", "program": "dft", "known_error": "We have no test on such magnets, and in our tests on 44 magnetic insulators of 3d metals HSE06 missed the measured gap by 0.7 eV on average."}, "notes": ["HSE06 with spin–orbit coupling isn't set up here for magnets.", "Spin–orbit coupling, which is left out, may change this gap.", "The remaining notes are on the crystal's structure and ground state.", "Without a U, r²SCAN can turn an insulating oxide or halide with moments into a metal.", "r²SCAN can give a metal moments that are too large, or that the real one lacks, and can choose the wrong order."], "caution": "The crystal's structure or ground state is in some doubt; see the notes after the results.", "structure": {"cell": {"a": 4.236, "c": 12.025}, "sites": [["Ba", "2a", 0, 0, 0], ["Au", "2c", "1/3", "2/3", 0.25], ["O", "4f", "1/3", "2/3", 0.0911]], "relaxed_in": "r²SCAN", "starting_structure": "a calculated one from the Alexandria database"}, "values": {"band_gap_eV": 0.58, "gap_type": "direct", "valence_top_at": "Γ", "conduction_bottom_at": "Γ", "least_direct_gap_eV": 0.58, "band_gap_with_spin_orbit_eV": null, "sizes_of_the_largest_moments_within_atomic_spheres_μB": {"O": 0.31, "Au": 0.27}}, "ground_state": {"method": "r²SCAN", "program": "dft", "energy_above_hull_meV_per_atom": 170, "band_gap_eV": 0.0, "band_gap_with_spin_orbit_eV": 0.0, "magnetic_order": "ferromagnetic", "kind_of_order_is_decided_in_this_method": false}, "notes_on_the_results": {"notes": ["Both edges belong to the minority spin.", "The structure was relaxed as a metal's, since r²SCAN leaves it no gap.", "The remaining notes are on the crystal's structure and ground state.", "Another structure of this formula, one from the Materials Project in space group C2/m, lies 116 meV per atom below the crystal.", "The magnetic order is undecided, since the lowest states are too close to rank with confidence.", "Spin–orbit coupling takes the ground state's density of states at the Fermi level from 0.97 to 0.70 per eV per atom. So large a change may come from a sharp peak, and is then unreliable."]}, "run_times": {"this_property": ["HSE06 single point with band energies, 2 runs (8 atoms, 96 k-points, spin-polarised): 56 s (bands at 9 k-points) and 59 s (bands at 4 k-points) on 16 vCPUs (AMD EPYC)."]}}